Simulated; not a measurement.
{"series": "Exchange of OtBu in Zr(OtBu)4 with a co-reactant, in the gas", "what_changes": "the co-reactant", "about": "These values are gathered from the members' own records, and the series may have further members that aren't given here. A pair of members is compared in the methods that have both. The methods disagree on it if two put it in opposite orders, each by more than any stated margin, and it's otherwise too close to tell if one is within that margin. Signs are counted likewise. A percentage is null where the mean size is within the margin. Agreement between methods doesn't show that they're right.", "quantities": [{"quantity": "the reaction's enthalpy at 298 K, in kJ/mol", "methods_and_checks": ["Single points, in Gaussian bases, on PBE0-D3(BJ) structures, with shared vibrational and spin–orbit terms. CCSD(T) is in a triple-zeta basis, with MP2's correction to quadruple zeta. A member may never have been made. The check that follows covers only the members that are marked as within it. On 30 measured exchange enthalpies (nearly all the mean, per ligand, of replacing all of a centre's halides, methyls or hydrides with HF or water), ωB97M-V is off by a mean of 5 kJ/mol (11%), and passes the marks that were set beforehand."], "members": [{"member": "HF, which leaves F on the centre and gives H–OtBu", "ωB97M-V": -44.3, "PBE0-D3(BJ)": -42.8, "r²SCAN-D4": -48.3, "ωB97M(2)": -40.4}, {"member": "NH3, which leaves NH2 on the centre and gives H–OtBu", "ωB97M-V": 82.6, "PBE0-D3(BJ)": 81.7, "r²SCAN-D4": 82.6, "ωB97M(2)": 86.3}, {"member": "H2O, which leaves OH on the centre and gives H–OtBu", "ωB97M-V": 14.8, "PBE0-D3(BJ)": 17.2, "r²SCAN-D4": 15.0, "ωB97M(2)": 18.5}, {"member": "H2S, which leaves SH on the centre and gives H–OtBu", "ωB97M-V": 39.7, "PBE0-D3(BJ)": 31.9, "r²SCAN-D4": 33.9, "ωB97M(2)": 38.8}], "agreement": {"margin": 4.0, "all methods": {"on_each_member's_sign": {"agree": 4, "disagree": 0}, "on_each_pair's_order": {"agree": 6, "disagree": 0}}, "PBE0-D3(BJ) against ωB97M-V": {"on_each_member's_sign": {"agree": 4, "disagree": 0}, "on_each_pair's_order": {"agree": 6, "disagree": 0}, "mean_difference": -1.2, "mean_absolute_difference_as_percent_of_the_mean_size": 6.9, "mean_absolute_difference_in_changes_between_members_as_percent_of_their_mean_size": 8.1}, "r²SCAN-D4 against ωB97M-V": {"on_each_member's_sign": {"agree": 4, "disagree": 0}, "on_each_pair's_order": {"agree": 6, "disagree": 0}, "mean_difference": -2.4, "mean_absolute_difference_as_percent_of_the_mean_size": 5.5, "mean_absolute_difference_in_changes_between_members_as_percent_of_their_mean_size": 5.4}, "ωB97M(2) against ωB97M-V": {"on_each_member's_sign": {"agree": 4, "disagree": 0}, "on_each_pair's_order": {"agree": 6, "disagree": 0}, "mean_difference": 2.6, "mean_absolute_difference_as_percent_of_the_mean_size": 6.7, "mean_absolute_difference_in_changes_between_members_as_percent_of_their_mean_size": 3.6}}}, {"quantity": "the saddle point's enthalpy over the separate reactants at 298 K, in kJ/mol", "methods_and_checks": ["Single points, in Gaussian bases, on PBE0-D3(BJ) structures, with shared vibrational and spin–orbit terms. CCSD(T) is in a triple-zeta basis, with MP2's correction to quadruple zeta. A member may never have been made. The check that follows covers only the members that are marked as within it. A check on 9 measured activation energies (of β-hydride elimination from alkyls of B, Al and Ga, and of the decay of SiH4, Si2H6 and GeH4) missed its marks, as only 5 gave a saddle in PBE0. With ωB97M-V added for such saddles, 9 of the same cases give one, and ωB97M-V is off by a mean of 10 kJ/mol (6.3%), and most on Si2H6, whose saddle lies under its products. Its changes between like molecules are 83% off, and too few are clear for a verdict. Any complex of the two reactants isn't calculated here. Where a Lewis acid meets a base such as NH3 or H2O, the barrier from their complex can be higher by 100 kJ/mol or more."], "members": [{"member": "HF, which leaves F on the centre and gives H–OtBu", "note": "The saddle lies below the separate reactants, which first bind to each other. In enthalpy the saddle lies below the separate products, so parting those takes more than this barrier.", "ωB97M-V": -49.0, "PBE0-D3(BJ)": -47.7, "r²SCAN-D4": -57.6, "ωB97M(2)": -44.1}, {"member": "NH3, which leaves NH2 on the centre and gives H–OtBu", "note": "In enthalpy the saddle lies below the separate products, so parting those takes more than this barrier.", "ωB97M-V": 33.6, "PBE0-D3(BJ)": 30.5, "r²SCAN-D4": 27.4, "ωB97M(2)": 39.0}, {"member": "H2O, which leaves OH on the centre and gives H–OtBu", "note": "The saddle lies below the separate reactants, which first bind to each other. In enthalpy the saddle lies below the separate products, so parting those takes more than this barrier.", "ωB97M-V": -13.2, "PBE0-D3(BJ)": -13.1, "r²SCAN-D4": -21.6, "ωB97M(2)": -8.2}, {"member": "H2S, which leaves SH on the centre and gives H–OtBu", "note": "In enthalpy the saddle lies below the separate products, so parting those takes more than this barrier.", "ωB97M-V": 6.8, "PBE0-D3(BJ)": -4.2, "r²SCAN-D4": -7.2, "ωB97M(2)": 7.7}], "agreement": {"margin": 4.0, "all methods": {"on_each_member's_sign": {"agree": 3, "disagree": 1}, "on_each_pair's_order": {"agree": 6, "disagree": 0}}, "PBE0-D3(BJ) against ωB97M-V": {"on_each_member's_sign": {"agree": 3, "disagree": 1}, "on_each_pair's_order": {"agree": 6, "disagree": 0}, "mean_difference": -3.18, "mean_absolute_difference_as_percent_of_the_mean_size": 15.1, "mean_absolute_difference_in_changes_between_members_as_percent_of_their_mean_size": 15.0}, "r²SCAN-D4 against ωB97M-V": {"on_each_member's_sign": {"agree": 3, "disagree": 1}, "on_each_pair's_order": {"agree": 6, "disagree": 0}, "mean_difference": -9.3, "mean_absolute_difference_as_percent_of_the_mean_size": 36.3, "mean_absolute_difference_in_changes_between_members_as_percent_of_their_mean_size": 8.8}, "ωB97M(2) against ωB97M-V": {"on_each_member's_sign": {"agree": 4, "disagree": 0}, "on_each_pair's_order": {"agree": 6, "disagree": 0}, "mean_difference": 4.05, "mean_absolute_difference_as_percent_of_the_mean_size": 15.8, "mean_absolute_difference_in_changes_between_members_as_percent_of_their_mean_size": 5.1}}}]}